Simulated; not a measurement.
{"formula": "Li2Pt(OH)6", "space_group": "P-3", "property": "band gap under pressure", "method": {"name": "r²SCAN+rVV10, from cells of slightly less and more volume with the shape and atoms relaxed, at 0 K", "program": "dft", "known_error": "In our tests of r²SCAN on nine mostly stiff crystals without moments, the gap's dE/d ln V was on average 1.0 eV from the measured one and its dE/dP 7 meV per GPa, though a soft crystal's error per GPa can be many times that."}, "notes": ["Its molecules, chains or layers are only weakly bound to one another, so the modulus, and any slope per GPa, is rough.", "The slopes leave out spin–orbit coupling, which can change them.", "The remaining notes are on the crystal's structure and ground state.", "In our tests on compounds of Rh, Ir, Pd, Pt or Au with oxygen or a halogen, the gap in r²SCAN+rVV10 was typically 30 to 50% narrower than HSE06's, which may itself be too wide."], "caution": "Some of these results are doubtful; see the notes after them.", "structure": {"cell": {"a": 5.315, "c": 4.45}, "sites": [["Li", "2d", "1/3", "2/3", 0.0447], ["Pt", "1a", 0, 0, 0], ["O", "6g", -0.0073, 0.3168, 0.2423], ["H", "6g", 0.138, 0.7743, 0.5879]], "relaxed_in": "r²SCAN+rVV10", "starting_structure": "a calculated one from the Materials Project"}, "values": {"gap_slope_with_pressure_meV_per_GPa": 0.5, "gap_slope_with_log_volume_eV": -0.02, "least_direct_gap_slope_with_log_volume_eV": -0.05, "hydrostatic_bulk_modulus_GPa": 50.8}, "ground_state": {"method": "r²SCAN+rVV10", "program": "dft", "energy_above_hull_meV_per_atom": 0, "band_gap_eV": 3.08, "band_gap_with_spin_orbit_eV": 3.06, "magnetic_order": "none"}, "notes_on_the_results": {"notes": ["With 2% less and more volume (steps of 0.02 in ln V), and the shape and atoms relaxed, the pressure changes by +1.08 and −0.95 GPa, which is a bulk modulus of 50.8 GPa. Each 1% of volume changes a by 0.28% and c by 0.44%.", "The r²SCAN+rVV10 gap changes by +1 meV when squeezed and by 0 meV when stretched, so dE/d ln V is −0.02 eV and dE/dP is 0.5 meV per GPa.", "The least direct gap changes by +2 meV when squeezed and by 0 meV when stretched, so its dE/d ln V is −0.05 eV and its dE/dP is 1.0 meV per GPa. The two sides differ, so that slope is rough.", "A slope of under 1 eV in the volume is within the method's error, so even its sign is unsure."]}, "run_times": {"this_property": ["r²SCAN+rVV10 relaxation in a fixed cell, 5 runs (15 atoms, 384 k-points): from 7 s (1 step) to 12 s (5 steps) on 16 vCPUs (AMD EPYC), summing to 47 s.", "r²SCAN+rVV10 single point with band energies, 3 runs (15 atoms, 96 k-points, bands at 48 k-points): 9 to 10 s each on 4 vCPUs (AMD EPYC), summing to 29 s.", "Together these used 14 vCPU-minutes."]}}